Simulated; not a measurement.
{"formula": "Na4FeO3", "space_group": "Cc", "property": "band gap and magnetic moments under pressure", "method": {"name": "r²SCAN+U (U = 2.5 eV on Fe), from cells of slightly less and more volume with the shape and atoms relaxed, at 0 K", "program": "dft", "known_error": "In our tests of r²SCAN on nine mostly stiff crystals without moments, the gap's dE/d ln V was on average 1.0 eV from the measured one and its dE/dP 7 meV per GPa, though a soft crystal's error per GPa can be many times that, and those tests say nothing of a magnet's slopes."}, "notes": ["The remaining notes are on the crystal's structure and ground state.", "In our tests on oxides, the gap in r²SCAN with a U missed measured ones by 0.5 eV on average, and was about as often too wide as too narrow.", "r²SCAN+U can choose the wrong magnetic order, or give one to a crystal that really has none."], "caution": "The crystal's structure or ground state is in some doubt; see the notes after the results.", "structure": {"cell": {"a": 10.924, "b": 5.774, "c": 8.154, "beta": 113.62}, "sites": [["Na", "4a", 0, 0.1558, 0], ["Na", "4a", 0.0754, 0.2884, 0.6844], ["Na", "4a", 0.174, 0.1604, 0.4002], ["Na", "4a", 0.2698, 0.3377, 0.086], ["Fe", "4a", 0.4032, 0.148, 0.7851], ["O", "4a", 0.0673, 0.4989, 0.9254], ["O", "4a", 0.2331, 0.0105, 0.6881], ["O", "4a", 0.4468, 0.4499, 0.7367]], "relaxed_in": "r²SCAN+U (U = 2.5 eV on Fe)", "starting_structure": "a calculated one from the Materials Project"}, "values": {"gap_slope_with_pressure_meV_per_GPa": 42.4, "gap_slope_with_log_volume_eV": -2.13, "least_direct_gap_slope_with_log_volume_eV": -2.15, "log_moment_slope_with_log_volume": 0.05, "hydrostatic_bulk_modulus_GPa": 50.3}, "ground_state": {"method": "r²SCAN+U", "program": "dft", "energy_above_hull_meV_per_atom": 0, "band_gap_eV": 1.93, "magnetic_order": "antiferromagnetic"}, "notes_on_the_results": {"notes": ["With 2% less and more volume (steps of 0.02 in ln V), and the shape and atoms relaxed, in the same magnetic order, the pressure changes by +1.05 and −0.96 GPa, which is a bulk modulus of 50.3 GPa. Each 1% of volume changes a by 0.36%, b by 0.26% and c by 0.45%, and the angles too.", "The r²SCAN+U gap changes by +43 meV when squeezed and by −43 meV when stretched, so dE/d ln V is −2.13 eV and dE/dP is 42.4 meV per GPa.", "The least direct gap changes by +43 meV when squeezed and by −43 meV when stretched, so its dE/d ln V is −2.15 eV and its dE/dP is 42.8 meV per GPa.", "The integral of the spin density's size, which is 0.53 μB per atom, changes by −0.11% when squeezed and by +0.10% when stretched, so d ln m/d ln V is 0.05.", "The remaining notes are on the crystal's structure and ground state.", "The lowest calculated mixture of competing phases rests on the fitted energy of Fe, with which that metal's compounds are usually off by 0.1 eV for each of its atoms, and seldom by over 0.3. Alloys and other metal-rich compounds of Fe are left out in r²SCAN+U, and one of them might lower the mixture."]}, "run_times": {"this_property": ["r²SCAN+U relaxation in a fixed cell, 9 runs (32 atoms, 90 k-points, spin-polarised): from 94 s (1 step) to 4.3 min (4 steps) on 16 vCPUs (AMD EPYC), summing to 31 min.", "r²SCAN+U single point with band energies, 3 runs (32 atoms, 90 k-points, bands at 39 k-points, spin-polarised): 67 to 95 s each on 16 vCPUs (AMD EPYC), summing to 4.1 min.", "Together these used 9.5 vCPU-hours."]}}